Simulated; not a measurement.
{"formula": "LiAgS4O14", "space_group": "P-1", "property": "electric field gradients and quadrupole couplings", "method": {"name": "r²SCAN", "program": "dft", "known_error": "In our tests on 74 crystals, 83 quadrupole couplings of various elements lay typically 10% from the measured ones, and within 25% four times in five, though small ones can be far off."}, "notes": ["The gradients are for atoms at rest. Vzz is the tensor's principal value of largest size. A coupling is the size of eQVzz/h, for the isotope's tabulated quadrupole moment Q (Stone, IAEA, INDC(NDS)-0833, 2021). A site's number counts its element's sites in the structure's order.", "The remaining notes are on the crystal's structure and ground state.", "In our tests on oxides and fluorides of Cu or Ag that is beyond divalent, the gap in r²SCAN was typically 45 to 65% narrower than HSE06's, which may itself be too wide."], "caution": "Some of these results are doubtful; see the notes after them.", "values": {"sites": {"Li": {"Vzz_1e21_V_per_m2": 0.037, "asymmetry": 0.6, "Vzz_axis": "at 79° to its shortest bond (to O)", "isotope": "7Li", "quadrupole_coupling_size_MHz": 0.036, "highest_NQR_line_MHz": 0.019}, "Ag": {"Vzz_1e21_V_per_m2": -8.57, "asymmetry": 0.47}, "S1": {"Vzz_1e21_V_per_m2": 7.74, "asymmetry": 0.84, "isotope": "33S", "quadrupole_coupling_size_MHz": 13.0, "highest_NQR_line_MHz": 7.21}, "S2": {"Vzz_1e21_V_per_m2": 7.07, "asymmetry": 0.78, "isotope": "33S", "quadrupole_coupling_size_MHz": 11.9, "highest_NQR_line_MHz": 6.5}, "O1": {"Vzz_1e21_V_per_m2": -13.6, "asymmetry": 0.95, "isotope": "17O", "quadrupole_coupling_size_MHz": 8.44, "highest_NQR_line_MHz": 2.25}, "O2": {"Vzz_1e21_V_per_m2": 12.0, "asymmetry": 0.27, "isotope": "17O", "quadrupole_coupling_size_MHz": 7.43, "highest_NQR_line_MHz": 2.2}, "O3": {"Vzz_1e21_V_per_m2": 11.5, "asymmetry": 0.04, "isotope": "17O", "quadrupole_coupling_size_MHz": 7.11, "highest_NQR_line_MHz": 2.13}, "O4": {"Vzz_1e21_V_per_m2": 12.4, "asymmetry": 0.06, "isotope": "17O", "quadrupole_coupling_size_MHz": 7.65, "highest_NQR_line_MHz": 2.29}, "O5": {"Vzz_1e21_V_per_m2": 12.1, "asymmetry": 0.29, "isotope": "17O", "quadrupole_coupling_size_MHz": 7.51, "highest_NQR_line_MHz": 2.22}, "O6": {"Vzz_1e21_V_per_m2": 13.8, "asymmetry": 0.92, "isotope": "17O", "quadrupole_coupling_size_MHz": 8.55, "highest_NQR_line_MHz": 2.29}, "O7": {"Vzz_1e21_V_per_m2": 17.7, "asymmetry": 0.81, "isotope": "17O", "quadrupole_coupling_size_MHz": 11.0, "highest_NQR_line_MHz": 2.99}}}, "structure": {"cell": {"a": 5.386, "b": 6.636, "c": 8.478, "alpha": 107.56, "beta": 90.28, "gamma": 103.1}, "sites": [["Li", "1a", 0, 0, 0], ["Ag", "1g", 0, 0.5, 0.5], ["S", "2i", 0.1478, 0.3247, 0.7668], ["S", "2i", 0.4377, 0.7481, 0.773], ["O", "2i", 0.0568, 0.5829, 0.29], ["O", "2i", 0.0702, 0.2672, 0.9113], ["O", "2i", 0.2385, 0.1783, 0.6336], ["O", "2i", 0.2793, 0.8847, 0.8581], ["O", "2i", 0.2908, 0.1706, 0.2052], ["O", "2i", 0.364, 0.6539, 0.589], ["O", "2i", 0.3884, 0.54, 0.8414]], "relaxed_in": "r²SCAN", "starting_structure": "a guess, made by putting other elements into another crystal's structure, and relaxing or resizing it with learned potentials"}, "ground_state": {"method": "r²SCAN", "program": "dft", "energy_above_hull_meV_per_atom": 10, "magnetic_order": "none"}, "notes_on_the_results": {"notes": ["Where the asymmetry is near 1, Vzz's sign and axis say little."]}, "run_times": {"this_property": ["r²SCAN single point with electric field gradients (20 atoms, 140 k-points): 10 s on 16 vCPUs (AMD EPYC)."]}}